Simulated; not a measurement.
{"film": "amorphous In–Ga oxide (In:Ga = 1:2)", "defect": "one added H", "method": "Plane-wave PAW DFT in VASP 6.6.1, with the potentials In_d, Ga_d_GW, Zn, O and H, at 450 eV, in a periodic amorphous cell of about 72 metal atoms, made self-consistent at the one k-point (¼, ¼, ¼). Each run begins with a rough one in PBEsol, which in a charged cell gives a BRMIX warning, as it starts from neutral atoms. Every run is a single point at a structure that r²SCAN relaxed in our DFT code, in a cell that a learned potential had quenched. A defect's structure is a minimum from a search about one site. It needn't be the lowest there, nor its charge the stable one. The cell has one defect for about 100 O, and a uniform background cancels any charge. Its O are matched to the perfect film's by the least movement, which also names any vacant site, and a distance from the defect is from the nearest of that site and its H. r²SCAN and LAK are meta-GGAs, and HSE06 is a screened hybrid. A quadrupole coupling, as NMR sees it, is C_Q = eQV_zz/h, where V_zz is the largest principal value in size of the electric field gradient at the nucleus, with the atoms at rest and no spin. η is that tensor's asymmetry, from 0 to 1, and near 1 the sign of C_Q means little. Q is 2.85783 for ²H, −25.58 for ¹⁷O, 772 for ¹¹⁵In, 107 for ⁷¹Ga and 122 for ⁶⁷Zn, in mb (Pyykkö, Mol. Phys. 116, 1328, 2018), the last good to 8%. The cores are frozen, so their polarisation is left out. The atoms described are any H, any hydroxyl's O, the nearest metal to any H on metal and, where electrons are trapped, the nearby metal or pair of metals whose spheres gain most s electrons in r²SCAN. Beside an H, those must also match the metals that hold the electrons in our DFT code. If that leaves no O or no metal, the most changed one is added, which is that within 4 Å whose 1s level the defect moves most, up or down. In, Ga and Zn count as bonded to O within 2.65, 2.35 and 2.5 Å, and to H within 2.45, 2.2 and 2.25, and H to O within 1.3.", "film's_making": "The film is modelled by 8 cubic, periodic and stoichiometric cells of 180 atoms, with no surface and no hydrogen of their own. A learned potential cooled each from a melt, at 10 K/ps from 1,900 to 700 K, at no pressure. r²SCAN relaxed the cells to zero pressure, though a cube keeps a shear stress of about 1 GPa, and aged them: it put a vacancy (neutral, and +2) or a proton at each O, or a hydride beside each metal atom, relaxed, undid that and relaxed again, and kept any form that was over 0.04 eV lower with no O–O or metal–metal bond. A wider search can still find lower ones. A sputtered or ALD film isn't made so, and its structure may differ.", "known_errors": "Against PySCF's r²SCAN with all electrons in 11 small molecules, the gradients at In, Ga and Zn were on average 10 to 12% too small with the usual potentials, and 2 to 4% with semicore ones, which free the next s and p shells. With either they were about 4% too small at O, and 3% too large at H. In four cells of amorphous InGaZnO₄, semicore potentials raised In's by 10%, Ga's by 9% and Zn's by 4%. No value here is corrected for that. In five defects' cells with the usual potentials, a cutoff of 600 eV or four k-points moved an element's in r²SCAN by under 1% on average. No larger cell was tried, and no second code has repeated a film.", "lab_check": "Against seven measured couplings of Zn, Ga and O in crystalline oxides and hydroxides, r²SCAN's median miss was 20%, which misses our bar of 15%, LAK's 20% and HSE06's 18%. r²SCAN's were 20 to 26% too small at three Ga, 43% at the one Zn, and up to 17% too large at three O. With semicore potentials, which we tried afterwards, its median miss was 18%. We found none at In or H, or in a film.", "series": "Quadrupole couplings: added H atoms in amorphous In–Ga oxide (In:Ga = 1:2)", "cell": {"name": "cell 3, site 99", "atoms_with_no_defect": "In24 Ga48 O108", "side_Å": 12.97, "film's_density_g/cm³": 5.82}, "charge": "−1", "hydrogen_is": "H on metal", "atoms_within_4_Å_of_the_defect_or_described_below,_by_their_numbers_in_this_cell,_xyz_in_Å": "H 180: 0.00 0.00 0.00; Ga 59: -0.22 0.69 1.46; Ga 58: 0.09 -1.85 -0.61; O 140: -2.00 -0.18 1.39; O 99: 1.88 0.96 1.23; O 113: -0.80 -1.06 -2.05; O 78: 1.93 -1.26 -0.90; O 110: 0.05 -2.16 1.28; O 72: -0.49 2.50 1.08; O 137: 0.98 1.62 -2.11; Ga 62: 2.79 -0.51 0.55; Ga 53: 0.10 0.27 -2.99; In 7: -0.17 2.90 -0.95; In 14: -3.15 0.30 -0.27; Ga 40: -1.77 -1.99 1.72; O 111: -2.05 1.98 -1.42; O 150: -2.06 -2.45 -0.27; O 174: 0.23 0.48 3.31; Ga 30: 2.22 2.79 1.09; Ga 39: 2.74 -0.98 -2.54; O 131: 0.55 -3.61 -1.30", "about_this_form": ["This form came from a search for H on metal, which usually isn't the lowest at this charge: in r²SCAN a hydroxyl beside a metal–metal bond is often lower."], "nuclei": [{"nucleus": "²H of atom 180", "is": "an H on metal", "neighbours_(and_how_many_O_each_metal_has)": "Ga at 1.63 Å (4 O), Ga at 1.95 Å (5 O); nearest O at 2.44 and 2.44 Å", "C_Q_MHz": {"r²SCAN": 0.068, "LAK": 0.07, "HSE06": 0.07}, "η": {"r²SCAN": 0.17, "LAK": 0.17, "HSE06": 0.18}}, {"nucleus": "¹⁷O of atom 140", "is": "the most changed O within 4 Å", "neighbours_(and_how_many_O_each_metal_has)": "Ga at 1.86 Å (5 O), Ga at 1.98 Å (4 O), In at 2.07 Å (5 O)", "from_the_defect_Å": 2.44, "in_the_perfect_film": "Ga at 1.87 Å (4 O), Ga at 1.90 Å (5 O), In at 2.11 Å (5 O)", "moved_from_there_Å": 0.43, "in_the_perfect_film_in_r²SCAN": {"C_Q_MHz": 6.1, "η": 0.56}, "C_Q_MHz": {"r²SCAN": 6.04, "LAK": 5.7, "HSE06": 6.19}, "η": {"r²SCAN": 0.12, "LAK": 0.11, "HSE06": 0.14}}, {"nucleus": "⁷¹Ga of atom 59", "is": "the nearest metal to an H on metal", "neighbours": "O at 1.87, 1.92, 1.98 and 2.13 Å; H at 1.63 Å; nearest metal Ga at 3.11 Å", "from_the_defect_Å": 1.63, "in_the_perfect_film": "O at 1.83, 1.85, 1.87 and 1.95 Å; nearest metal Ga at 3.04 Å", "moved_from_there_Å": 0.35, "in_the_perfect_film_in_r²SCAN": {"C_Q_MHz": 22.6, "η": 0.62}, "C_Q_MHz": {"r²SCAN": -14.1, "LAK": -14.5, "HSE06": -14.5}, "η": {"r²SCAN": 0.9, "LAK": 0.9, "HSE06": 0.92}}], "other_atoms_within_4_Å": {"columns": "the atom (and its neighbours), its distance from the defect in Å, C_Q in MHz in the perfect film in r²SCAN, the same here in r²SCAN, LAK and HSE06, and η here in r²SCAN", "rows": ["Ga 58 (5 O and 1 H, was 5 O) 1.95 -14.4 -17.9 -18.3 -18.6 0.20", "O 99 (Ga3) 2.44 6.25 -4.91 -4.72 -5.05 0.97", "O 113 (InGa2) 2.45 4.08 4.96 4.62 5.22 0.17", "O 78 (Ga3) 2.48 6.00 6.11 5.74 6.30 0.16", "O 110 (InGa2) 2.51 4.59 5.30 4.98 5.52 0.29", "O 72 (In2Ga) 2.77 5.41 5.02 4.77 5.22 0.24", "O 137 (In2Ga) 2.83 5.23 5.28 4.89 5.54 0.27", "Ga 62 (4 O) 2.89 16.7 14.1 13.9 14.4 0.86", "Ga 53 (4 O) 3.01 11.3 12.9 12.8 13.2 0.09", "In 7 (5 O) 3.06 -118 -148 -147 -156 0.34", "In 14 (5 O) 3.17 -169 -199 -198 -212 0.89", "Ga 40 (5 O) 3.18 12.7 -9.4 -9.4 -9.7 0.98", "O 111 (In3Ga) 3.18 2.07 2.10 1.95 2.25 0.93", "O 150 (InGa3) 3.22 -2.67 3.22 3.02 3.38 0.94", "O 174 (InGa2) 3.35 4.97 5.33 4.98 5.56 0.65", "Ga 30 (4 O) 3.73 -18.3 -17.4 -17.4 -17.9 0.72", "Ga 39 (4 O) 3.87 5.1 -4.4 -4.4 -4.5 0.66", "O 131 (Ga3) 3.88 6.45 6.47 6.08 6.68 0.19"]}, "run_times": ["r²SCAN ground state, with core levels and field gradients, in VASP, 2 runs (180 to 181 atoms): 755 to 1,068 s each on 16 vCPUs (AMD EPYC, Intel Xeon).", "LAK ground state, with core levels and field gradients, in VASP (181 atoms): 866 s on 16 vCPUs (Intel Xeon).", "HSE06 ground state, with core levels and field gradients, in VASP (181 atoms): 3,259 s on 16 vCPUs (AMD EPYC)."]}